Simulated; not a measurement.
{"formula": "Ag2TeSeS2", "space_group": "Cc", "property": "surface energy and band edges", "of": {"face": "(0 0 1)", "terminations": ["S, with Se at 0.21 Å, S at 0.41 Å and Ag2Te at 1.39 Å beneath it as cut", "Ag2Te, with S at 0.98 Å beneath it as cut"]}, "method": {"name": "r²SCAN+rVV10 on a slab", "program": "dft"}, "notes": ["The cut breaks 2.5 Ag–S (2.57 Å) and 2.5 Ag–Se (2.66 Å) bonds per nm², for the two new faces together.", "The slab's two sides differ, so its energy and stress are their means, and any pair of numbers is in the order of the terminations.", "The slab is bare and stoichiometric. A learned potential (PET-OMat) chose its cut.", "The values leave out spin–orbit coupling.", "The remaining notes are on the crystal's structure and ground state.", "r²SCAN+rVV10 puts Cu's and Ag's filled d levels too high, so such a compound's gap is typically 0.6 to 1.1 eV too narrow, and can close."], "caution": "Some of these results are doubtful; see the notes after them.", "structure": {"cell": {"a": 6.914, "b": 11.698, "c": 7.615, "beta": 113.77}, "sites": [["Ag", "4a", 0, 0.0663, 0], ["Ag", "4a", 0.0066, 0.2803, 0.4953], ["Te", "4a", 0.0223, 0.4003, 0.9991], ["Se", "4a", 0.2694, 0.116, 0.6681], ["S", "4a", 0.2272, 0.2358, 0.1386], ["S", "4a", 0.2601, 0.4576, 0.698]], "relaxed_in": "r²SCAN+rVV10", "starting_structure": "a calculated one from the Open Quantum Materials Database", "slab": {"atoms": 36, "thickness_A": 20.9, "surface_cell": {"a": 6.79, "b": 6.79, "gamma": 118.8}}}, "values": {"mean_surface_energy_J_per_m2": null, "ionisation_energy_eV": null, "electron_affinity_eV": null}, "ground_state": {"method": "r²SCAN+rVV10", "program": "dft", "energy_above_hull_meV_per_atom": 4, "magnetic_order": "none"}, "notes_on_the_results": {"notes": ["As cut, the slab has an electric field inside, from a polar cut or from charge that passes between its sides, and it wasn't relaxed. Another termination of this face needn't have one. Such a field tilts a slab's levels, and makes its energy depend on its thickness. So its figures are unreliable, and none is given as a value."], "on_the_method": {"known_error": "None applies, since it gives no value."}}, "run_times": {"this_property": ["The learned potential PET-OMat, first guess at the structure, which DFT may not use (12 atoms): 11 s on 4 vCPUs (Intel Xeon).", "The learned potential PET-OMat, screening and relaxations of candidate slabs, 5 runs (at most 128 atoms): from 63 s (1 face) to 6.3 min (15 faces) on 16 vCPUs (AMD EPYC), summing to 13 min.", "r²SCAN+rVV10 single point, 27 runs: from 13 s (36 atoms, 9 k-points, cell with vacuum) to 7.7 min (120 atoms, 24 k-points, cell with vacuum) on 16 vCPUs (AMD EPYC), summing to 39 min.", "r²SCAN+rVV10 single point, 9 runs: from 16 s (12 atoms, 36 k-points) to 41 s (24 atoms, 9 k-points, cell with vacuum) on 4 vCPUs, summing to 4.3 min.", "r²SCAN+rVV10 relaxation in a fixed cell, 6 runs (cell with vacuum): from 30 s (36 atoms, 9 k-points, 7 steps) to 3.0 min (72 atoms, 6 k-points, 7 steps) on 16 vCPUs (AMD EPYC), summing to 6.1 min.", "r²SCAN+rVV10 single point with band energies, 3 runs (cell with vacuum): from 39 s (36 atoms, 9 k-points, bands at 20 k-points) to 2.8 min (72 atoms, 6 k-points, bands at 17 k-points) on 16 vCPUs (AMD EPYC), summing to 4.4 min.", "r²SCAN+rVV10 single point with band energies, 2 runs (12 atoms, bands at 1 k-point): 12 s (3×3×3 k-mesh) and 21 s (63 k-points) on 4 vCPUs (Intel Xeon).", "HSE06 single point with band energies (12 atoms, 63 k-points, bands at 4 k-points): 42 s on 16 vCPUs (AMD EPYC).", "HSE06 single point, 3 runs (cell with vacuum): from 37 s (24 atoms, 4 k-points) to 81 s (48 atoms, 2 k-points) on 16 vCPUs (AMD EPYC), summing to 2.6 min.", "Together these used 18 vCPU-hours.", "These runs were for 10 cuts of its faces together."]}}